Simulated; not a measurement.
{"formula": "Na2Se", "space_group": "Fm-3m", "property": "relaxed structure and ground state", "method": {"name": "LDA", "program": "dft", "in_general": "The crystal is relaxed with density functional theory in a plane-wave PAW code, using LDA, the local density approximation, with spin. DFT starts from a learned potential's guess (PET-MAD or PET-OMat) where that lies near the starting structure, and from the starting structure too where the guess goes far. A few collinear magnetic orders are tried wherever a moment survives, and the relaxation keeps the starting symmetry unless such an order lowers it. All this is at 0 K, for perfectly ordered crystals, without zero-point energy, spin–orbit coupling, a Hubbard U or long-range dispersion forces.", "caveats": ["Its PAW files were made for PBE, and in tests two programs' LDA formation energies typically differed by 0.01 eV per atom, and by 0.02 in oxides."]}, "structure": {"cell": {"a": 6.645}, "sites": [["Na", "8c", 0.25, 0.25, 0.25], ["Se", "4a", 0, 0, 0]], "relaxed_in": "LDA", "starting_structure": "a measured one from the Crystallography Open Database", "before_relaxation": {"space_group": "Fm-3m", "cell": {"a": 6.809}, "sites": [["Na", "8c", 0.25, 0.25, 0.25], ["Se", "4a", 0, 0, 0]]}}, "values": {"volume_Å3_per_atom": 24.45, "density_g_per_cm3": 2.83, "formation_energy_eV_per_atom": -1.076, "band_gap_eV": 2.03, "least_direct_gap_eV": 2.03, "magnetic_order": "none"}, "measured": ["Measured at an unlisted temperature: a = 6.809 Å (Zintl et al., Zeitschrift für Elektrochemie und angewandte physikalische Chemie 40, 588, 1934; COD 1011378). Cells that old were often given in kX units, and so may be 0.2% too short. The relaxed volume is 7.0% smaller."], "notes_on_the_results": {"notes": ["Relaxed Na₂Se: space group Fm-3m, 3 atoms in the primitive cell, 24.45 Å³ per atom, 2.83 g/cm³", "Neighbours: Na has 4 Se at 2.88 Å [NaSe₄ tetrahedron]. Se has 8 Na at 2.88 Å [SeNa₈ cube]. The shortest Na–Na distance is 3.32 Å.", "Formation energy: −1.076 eV per atom, from bcc Na (space group Im-3m) and trigonal Se (space group P3_121).", "Magnetism: no moments survive from a start with parallel spins.", "Band gap (LDA): 2.03 eV, direct, at Γ."]}, "run_times": {"this_calculation": ["LDA single point, 2 runs (3 atoms): 2 s (5×5×5 k-mesh, spin-polarised) and 2 s (8×8×8 k-mesh) on 4 vCPUs (Intel Xeon).", "LDA relaxation (3 atoms, 5×5×5 k-mesh, 4 steps): 3 s on 4 vCPUs (Intel Xeon).", "LDA single point with band energies, 2 runs (3 atoms, 5×5×5 k-mesh): 1 s (bands at 9 k-points) and 2 s (bands at 47 k-points) on 4 vCPUs (Intel Xeon).", "Together these used 40 vCPU-seconds."]}}